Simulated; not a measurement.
{"formula": "HgSe", "space_group": "P6_3/m", "property": "electric field gradients and quadrupole couplings", "method": {"name": "r²SCAN+rVV10", "program": "dft", "known_error": "These runs use's own PAW data, which differ from the ground state's."}, "notes": ["The gradients are for atoms at rest. Vzz is the tensor's principal value of largest size. A coupling is the size of eQVzz/h, for the isotope's tabulated quadrupole moment Q (Stone, IAEA, INDC(NDS)-0833, 2021).", "Spin–orbit coupling is left out, which can move the gradients at and beside Hg. In our tests it moved some heavy elements' by next to nothing, and Bi's in Bi₂Se₃ by over half.", "We haven't compared a gradient at Hg with measurement, so the known error doesn't cover it."], "caution": "Some of these results are doubtful; see the notes after them.", "values": {"sites": {"Hg": {"Vzz_1e21_V_per_m2": 49.1, "asymmetry": 0.26, "Vzz_axis": "at right angles to c", "isotope": "201Hg", "quadrupole_coupling_size_MHz": 460, "highest_NQR_line_MHz": 232}, "Se": {"Vzz_1e21_V_per_m2": -13.3, "asymmetry": 0.42}}}, "structure": {"cell": {"a": 10.662, "c": 4.218}, "sites": [["Hg", "6h", 0.0578, 0.361, 0.25], ["Se", "6h", 0.1037, 0.6767, 0.25]], "relaxed_in": "r²SCAN+rVV10", "starting_structure": "a calculated one from the Alexandria database"}, "ground_state": {"method": "r²SCAN+rVV10", "program": "dft", "energy_above_hull_meV_per_atom": 121, "magnetic_order": "none"}, "notes_on_the_results": {"notes": ["At Se, a coarser mesh of k-points may change the gradient by up to a quarter, or by 0.04 × 10²¹ V/m² where it is small.", "The remaining notes are on the crystal's structure and ground state.", "The crystal lies 121 meV per atom above another structure of this formula, one from the Materials Project in space group P3_221.", "Another structure of this formula, a measured one (COD 9000047) in space group F-43m, lies 96 meV per atom below the crystal.", "The ground state's bands, in r²SCAN+rVV10, touch or overlap only slightly, and that functional can close a real gap."]}, "run_times": {"this_property": ["r²SCAN+rVV10 single point with electric field gradients (12 atoms, 540 k-points): 66 s on 4 vCPUs (Intel Xeon).", "r²SCAN+rVV10 single point with electric field gradients on a coarser k-mesh as a check (12 atoms, 300 k-points): 74 s on 4 vCPUs (Intel Xeon).", "Together these used 9.3 vCPU-minutes."]}}